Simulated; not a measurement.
{"formula": "Zn2Sn2As3P", "space_group": "C2", "property": "point defect", "of": {"defect": "C on P's site"}, "method": {"name": "r²SCAN+rVV10 supercell at one k-point, searched from several starting structures in PBEsol, corrected for its size, and set against HSE06's band edges", "program": "VASP 6.6.1, with our DFT code for the band edges and the permittivity, and pydefect 0.10.1 for the correction", "known_error": "Twenty-four acceptors' levels were 0.26 eV from measured ones on average, and mostly too deep; formation energies were 0.5 eV off for Schottky and Frenkel pairs, nearly all in halides, and a like calculation of neutral oxygen vacancies was 0.8 eV off."}, "notes": ["Charges from +1 to −1 were calculated, in a supercell of 48 atoms whose images lie 10.8 Å apart. There, at one mean-value k-point, away from Γ, VASP relaxed eight defect structures with PBEsol, and then, with r²SCAN+rVV10, the best at each charge that the defect held. A relaxation stops, often at its first step in the second functional, once it is predicted to gain under 4 meV more in the first or 8 meV in the second, and that gain is counted. One that runs out of steps may have up to 50 meV left. The size correction (after Kumagai and Oba) uses a static permittivity of 14.5 to 15.1 by axis.", "Only the nearest neighbours are listed, so longer bonds may be left out."], "caution": "Some of these results are doubtful; see the notes after them.", "structure": {"cell": {"a": 12.968, "b": 5.792, "c": 5.775, "beta": 116.44}, "sites": [["Zn", "4c", 0.1206, 0, 0.8604], ["Sn", "4c", 0.1244, 0.4877, 0.3776], ["As", "2a", 0, 0.7662, 0], ["As", "4c", 0.2499, 0.7416, 0.7769], ["P", "2b", 0, 0.2252, 0.5]], "relaxed_in": "r²SCAN+rVV10", "starting_structure": "a calculated one from the Open Quantum Materials Database"}, "values": {"host_band_gap_eV": 0.97, "stable_charges": [0, -1], "transition_levels": [{"charges": "0/-1", "above_valence_band_eV": 0.02, "below_conduction_band_eV": 0.95, "kind": "shallow acceptor"}], "formation_energy_with_fermi_level_at_valence_band_top_eV": {"0": 2.66, "-1": 2.68}, "formation_energy_with_fermi_level_in_mid_gap_eV": 2.19, "growth_for_these_energies": {"favours_the_defect": "most", "chemical_potentials_from_elements_at_0_K_eV": {"C": 0.0, "P": -0.48}, "in_equilibrium_with": ["elemental C", "elemental Sn", "solid ZnSnAs₂ from the Materials Project", "solid Zn₃P₂ from the Materials Project"]}}, "ground_state": {"method": "r²SCAN+rVV10", "program": "our DFT code", "energy_above_hull_meV_per_atom": 2, "magnetic_order": "none"}, "notes_on_the_results": {"notes": ["Aligned by the mean electrostatic potential, HSE06's valence-band top lies 0.19 eV below r²SCAN+rVV10's, and its conduction-band bottom 0.20 eV above r²SCAN+rVV10's, whose gap is 0.58 eV with the supercell's settings. These values leave out spin–orbit coupling, which narrows the ground state's gap by 0.07 eV. Unless it is said below, a deep level stays put while those edges move, so its depth changes by that edge's shift.", "The level (0/−1) is shallow: no deeper state of its hole was found by a search that began in PBEsol, and a hydrogen-like model with a calculated band mass of 0.26 free-electron masses binds it by roughly 0.017 eV.", "At a charge of −1, it has 2 Zn at 2.03 Å and 2 Sn at 2.18 Å, where P had 2 Zn at 2.36 Å and 2 Sn at 2.54 Å.", "These energies put the crystal 2 meV per atom above its competing phases of other formulas, which is within the functional's error, so it is taken as level with them, which narrows the chemical potentials' range or fixes them.", "These numbers aren't settled, and are only for information. With the Fermi level at the valence-band top, the formation energy came out at 5.88 eV at a charge of +1.", "The remaining notes are on the crystal's structure and ground state.", "At its size, the gap in r²SCAN+rVV10 is typically 20 to 40% too narrow, by our tests, and can be under half the real one."]}, "run_times": {"this_property": ["Our DFT code, r²SCAN single point, 2 runs (8 atoms): 11 s (48 k-points) and 22 s (200 k-points) on 4 vCPUs (AMD EPYC).", "Our DFT code, r²SCAN single point with band energies (8 atoms, 135 k-points, bands at 172 k-points): 15 s on 16 vCPUs (AMD EPYC).", "Our DFT code, r²SCAN single point with band energies, 2 runs (8 atoms): 12 s (5×5×5 k-mesh, bands at 4 k-points) and 19 s (135 k-points, bands at 5 k-points) on 4 vCPUs (AMD EPYC).", "Our DFT code, HSE06 single point with band energies (8 atoms, 75 k-points, bands at 3 k-points): 1.9 min on 16 vCPUs (AMD EPYC).", "Our DFT code, r²SCAN DFPT Γ-point phonons, permittivity and Born charges with their ground state (8 atoms, 200 k-points, further k-points of its own for the field's response): 3.7 min on 16 vCPUs (AMD EPYC).", "pydefect, finite-size charge corrections, 7 runs: 2 to 3 s each on 4 vCPUs, summing to 16 s.", "Its runs, timed or not, include those on the perfect crystal, and any on an element, but not those behind its hull of competing phases."]}}